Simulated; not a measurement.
{"formula": "RbCaZnF6", "space_group": "Imma", "property": "magnetic ground state among collinear orders", "method": {"name": "r²SCAN", "program": "dft", "known_error": "On insulators without a U in our tests, it told rightly whether a magnet has a net moment or is an antiferromagnet in 124 of 135, missed measured ordered moments by 0.4 μB on average, and gave an order to 9 of 22 that really have none. Its competing phases and elements may have used any of our builds. Put on one zero, their energies agreed within 0.13 meV per atom in nine of ten, but about one magnetic run in fifty ended in another state."}, "notes": ["The moments are spins alone, and a site's is that within a sphere whose radius is about 0.4 of its atom's shortest bond.", "A label such as F3 counts that element's sites, in the structure's order.", "By the formula's charges, its anions' p bands have holes, which r²SCAN tends to spread too far. A real crystal would probably trap those, on single anions or between two, and so have a wider gap."], "caution": "Some of these results are doubtful; see the notes after them.", "values": {"magnetic_order": "antiferromagnetic", "kind_of_order_is_decided_in_this_method": true, "net_moment_μB_per_formula_unit": 0.0, "site_moments_μB": {"Zn": [0.28, -0.28], "F3": [0.15, -0.15]}, "list_of_orders": [{"order": "the ground state's order (spins opposed in all of the Zn–Zn pairs at 3.77 Å, all at 6.15 Å and none at 7.43 Å)", "energy_meV_per_magnetic_atom": -8.2}, {"order": "spins opposed in none of the Zn–Zn pairs at 3.77 Å, all at 6.15 Å and none at 7.43 Å", "energy_meV_per_magnetic_atom": -7.1}, {"order": "spins opposed in half of the Zn–Zn pairs at 3.77 Å, half at 6.15 Å and all at 7.43 Å", "energy_meV_per_magnetic_atom": -3.9}, {"order": "spins opposed in half of the Zn–Zn pairs at 3.77 Å, half at 6.15 Å and none at 7.43 Å", "energy_meV_per_magnetic_atom": -3.5}, {"order": "parallel spins", "energy_meV_per_magnetic_atom": 0}]}, "structure": {"cell": {"a": 7.405, "b": 7.571, "c": 9.774}, "sites": [["Rb", "4e", 0, 0.25, 0.6529], ["Ca", "4c", 0.25, 0.25, 0.25], ["Zn", "4a", 0, 0, 0], ["F", "4e", 0, 0.25, 0.079], ["F", "4e", 0, 0.25, 0.3712], ["F", "16j", 0.1792, 0.0323, 0.8669]], "relaxed_in": "r²SCAN", "starting_structure": "a calculated one from the Alexandria database"}, "ground_state": {"method": "r²SCAN", "program": "dft", "energy_above_hull_meV_per_atom": 31}, "notes_on_the_results": {"notes": ["By their coarse meshes of k-points, the list's energies can be several meV off.", "Spins are opposed in all of the Zn–Zn pairs at 3.79 Å. The spins form alternating (011) layers, 3.0 Å apart.", "This is the lowest state found from nine collinear starts. The list's distances and energies, per Zn, are from rougher runs with fewer k-points, on the structure relaxed from parallel spins. With the two compared states relaxed and with the full k-points, this state lies 10.3 meV per Zn below parallel spins. The list leaves out further states, from −3.0 up. In the list, the state at 0 is a metal."]}}